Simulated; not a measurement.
{"formula": "DyOs2", "space_group": "P6_3/mmc", "property": "Bader charges", "method": {"name": "r²SCAN, with Bader's analysis of the density", "program": "our DFT code", "known_error": "In our tests on ten compounds of lanthanides with 4f in the core, our DFT code's charge on the lanthanide was 0.03 to 0.08 e higher than VASP's, and no other element's differed by more."}, "notes": ["A Bader charge is not an oxidation state: in a salt it's usually smaller, and in an alloy it also counts how the atoms share the space.", "Our own script averages the atoms' charges, and gives any maximum of the density on a bond between two like atoms of a non-metal or metalloid to those atoms.", "Electrons between the atoms, as in an electride, count as an atom's unless the density has a maximum there.", "The values leave out spin–orbit coupling.", "The remaining notes are on the crystal's structure and ground state.", "Dy is calculated as trivalent, with its 4f electrons held in the core, so their moment and levels are left out. Its PAW file is pslibrary's, regenerated with an added f projector that was set by agreement with VASP.", "The ground state's values with spin–orbit coupling are our DFT code's without it, plus the changes that VASP finds in r²SCAN, since our DFT code can't add it with our PAW files that hold 4f electrons in the core."], "values": {"mean_charges_e": {"Dy": 1.56, "Os": -0.78}, "mean_basin_volumes_Å3": {"Dy": 14.7, "Os": 19.3}}, "structure": {"cell": {"a": 5.261, "c": 8.897}, "sites": [["Dy", "4f", "1/3", "2/3", 0.0656], ["Os", "2a", 0, 0, 0], ["Os", "6h", 0.8289, 0.6578, 0.25]], "relaxed_in": "r²SCAN", "starting_structure": "a calculated one from the Materials Project"}, "ground_state": {"method": "r²SCAN", "program": "our DFT code", "energy_above_hull_meV_per_atom": 0, "magnetic_order_without_4f_moments": "none"}, "run_times": {"this_property": ["Our DFT code, r²SCAN single point with Bader charges (12 atoms, 600 k-points): 41 s on 4 vCPUs (AMD EPYC)."]}}